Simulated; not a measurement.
{"formula": "Ca2Cu5Zn12", "space_group": "R-3m", "property": "Bader charges", "method": {"name": "r²SCAN, with Bader's analysis of the density", "program": "our DFT code", "known_error": "In our tests on over 100 crystals, our DFT code's and VASP's mean charges of an element differed by 0.01 e in the median, and by about 0.3 e at most, in perchlorates, where our DFT code's match a calculation with all the electrons."}, "notes": ["Sites are numbered by element in the order of the structure's list, and are given only where an element's atoms differ by 0.05 e or more.", "A Bader charge is not an oxidation state: in a salt it's usually smaller, and in an alloy it also counts how the atoms share the space.", "Our own script averages the atoms' charges, and gives any maximum of the density on a bond between two like atoms of a non-metal or metalloid to those atoms.", "Electrons between the atoms, as in an electride, count as an atom's unless the density has a maximum there."], "structure": {"cell": {"a": 8.807, "c": 12.748}, "sites": [["Ca", "6c", 0, 0, 0.3401], ["Cu", "6c", 0, 0, 0.0997], ["Cu", "9d", 0.5, 0, 0.5], ["Zn", "18f", 0.2894, 0, 0], ["Zn", "18h", 0.1626, 0.8374, 0.1809]], "relaxed_in": "r²SCAN", "starting_structure": "a calculated one from the Alexandria database"}, "values": {"mean_charges_e": {"Ca": 1.38, "Cu": -0.25, "Zn": -0.12}, "charges_of_unlike_sites_e": {"Cu1": -0.14, "Cu2": -0.33}, "mean_basin_volumes_Å3": {"Ca": 13.7, "Cu": 13.9, "Zn": 15.7}}, "ground_state": {"method": "r²SCAN", "program": "our DFT code", "energy_above_hull_meV_per_atom": 3, "magnetic_order": "none"}, "run_times": {"this_property": ["Our DFT code, r²SCAN single point with Bader charges (19 atoms, 400 k-points): 21 s on 16 vCPUs (AMD EPYC)."]}}